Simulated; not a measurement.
{"formula": "PrBiCu2O2Se2", "space_group": "P4mm", "property": "Bader charges", "method": {"name": "r²SCAN, with Bader's analysis of the density", "program": "our DFT code", "known_error": "In our tests on ten compounds of lanthanides with 4f in the core, our DFT code's charge on the lanthanide was 0.03 to 0.08 e higher than VASP's, and no other element's differed by more."}, "notes": ["Sites are numbered by element in the order of the structure's list, and are given only where an element's atoms differ by 0.05 e or more.", "A Bader charge is not an oxidation state: in a salt it's usually smaller, and in an alloy it also counts how the atoms share the space.", "Our own script averages the atoms' charges, and gives any maximum of the density on a bond between two like atoms of a non-metal or metalloid to those atoms.", "The values leave out spin–orbit coupling.", "The remaining notes are on the crystal's structure and ground state.", "Pr is calculated as trivalent, with its 4f electrons held in the core, so their moment and levels are left out. Its PAW file is pslibrary's, regenerated with an added f projector that was set by agreement with VASP.", "Pr's filled 4f level can really lie above the anions' bands, and narrow the gap greatly.", "The ground state's band edges weren't searched for again with spin–orbit coupling, so its gap with that may be too wide. The ground state's two gaps alone don't show whether spin–orbit coupling has inverted the bands.", "r²SCAN puts Cu's and Ag's filled d levels too high, so such a compound's gap is typically 0.6 to 1.1 eV too narrow, and can close.", "With spin–orbit coupling a gap in r²SCAN is usually too narrow, unless the bands are inverted, so it needn't be nearer the real one than the gap without.", "The ground state's values with spin–orbit coupling are our DFT code's without it, plus the changes that VASP finds in r²SCAN, since our DFT code can't add it with our PAW files that hold 4f electrons in the core."], "structure": {"cell": {"a": 3.973, "c": 8.911}, "sites": [["Pr", "1a", 0, 0, 0], ["Bi", "1b", 0.5, 0.5, 0.2786], ["Cu", "2c", 0.5, 0, 0.6496], ["O", "2c", 0.5, 0, 0.1487], ["Se", "1a", 0, 0, 0.4852], ["Se", "1b", 0.5, 0.5, 0.8264]], "relaxed_in": "r²SCAN", "starting_structure": "a calculated one from the Open Quantum Materials Database"}, "values": {"mean_charges_e": {"Pr": 2.09, "Bi": 1.81, "Cu": 0.36, "O": -1.31, "Se": -1.0}, "charges_of_unlike_sites_e": {"Se1": -0.89, "Se2": -1.1}, "mean_basin_volumes_Å3": {"Pr": 17.8, "Bi": 19.3, "Cu": 13.4, "O": 12.8, "Se": 25.6}}, "ground_state": {"method": "r²SCAN", "program": "our DFT code", "energy_above_hull_meV_per_atom": 0, "magnetic_order_without_4f_moments": "none"}, "run_times": {"this_property": ["Our DFT code, r²SCAN single point with Bader charges (8 atoms, 294 k-points): 23 s on 4 vCPUs (Intel Xeon)."]}}